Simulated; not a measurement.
{"formula": "TaNi2P", "space_group": "Pnma", "property": "Bader charges", "method": {"name": "r²SCAN, with Bader's analysis of the density", "program": "our DFT code", "known_error": "In our tests on over 100 crystals, our DFT code's and VASP's mean charges of an element differed by 0.01 e in the median, and by about 0.3 e at most, in perchlorates, where our DFT code's match a calculation with all the electrons."}, "notes": ["A Bader charge is not an oxidation state: in a salt it's usually smaller, and in an alloy it also counts how the atoms share the space.", "Our own script averages the atoms' charges, and gives any maximum of the density on a bond between two like atoms of a non-metal or metalloid to those atoms.", "Electrons between the atoms, as in an electride, count as an atom's unless the density has a maximum there.", "The values leave out spin–orbit coupling."], "values": {"mean_charges_e": {"Ta": 1.46, "Ni": -0.21, "P": -1.04}, "mean_basin_volumes_Å3": {"Ta": 12.8, "Ni": 11.0, "P": 13.9}}, "structure": {"cell": {"a": 5.956, "b": 3.637, "c": 9.011}, "sites": [["Ta", "4c", 0.2445, 0.25, 0.181], ["Ni", "4c", 0.3342, 0.25, 0.4716], ["Ni", "4c", 0.4449, 0.25, 0.9044], ["P", "4c", 0.0729, 0.25, 0.8381]], "relaxed_in": "r²SCAN", "starting_structure": "a calculated one from the Alexandria database"}, "ground_state": {"method": "r²SCAN", "program": "our DFT code", "energy_above_hull_meV_per_atom": 11, "magnetic_order": "none"}, "run_times": {"this_property": ["Our DFT code, r²SCAN single point with Bader charges (16 atoms, 432 k-points): 33 s on 16 vCPUs (AMD EPYC)."]}}